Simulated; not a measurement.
{"series": "the step the O vacancy + H₂ → 2 H on its cations, at the O vacancy of amorphous HfO₂ in a stack of amorphous HfO₂ on amorphous InGaZnO₄, by its depth at interface 2, amorphous InGaZnO₄ over amorphous HfO₂", "what_changes": "its depth, and with it the local bonds and strain, which differ from site to site", "about": "These values are gathered from the members' own records, and the series may have further members that aren't given here. A pair of members is compared in the methods that have both. The methods disagree on it if two put it in opposite orders, each by more than any stated margin, and it's otherwise too close to tell if one is within that margin. Signs are counted likewise. A percentage is null where the mean size is within the margin. Agreement between methods doesn't show that they're right.", "quantities": [{"quantity": "the reverse barrier, in eV", "methods_and_checks": ["Plane-wave PAW DFT, with waves that fade out about a cutoff of 510 eV and end at 561, the one k-point (¼, ¼, ¼) and 0.01 eV of Gaussian smearing. A learned potential proposed each route, and r²SCAN and HSE06 each relaxed its ends and its elastic band, unless a member's note says otherwise. The other hybrids are single points on HSE06's path, and the other functionals on r²SCAN's. Each member has its own lowest route, so the partner atoms can differ, as well as what the series changes. A route has a start and an end. Each is this route's own local minimum, with the reactants or the products side by side, and their lowest form can lie well under it. A site alone was relaxed once from the clean stack's structure, with no search for lower forms. Against 10 measured activation energies of H₂'s reaction with dangling bonds and of the H's loss, with zero-point terms, HSE06 was 0.35 eV off on average (16% of their size). That missed our marks, but beat predicting no change between like cases. The others' mean misses were: HISS 0.36 eV (17%), r²SCAN 0.39 eV (18%). At the Si and Ge of a channel, its barriers counted from H₂ in the gas were on average 0.33 eV too low (21%), and its energies to free an H atom 0.48 eV too high (18%). Some of the measured barriers count from H₂ dissolved in the oxide, which could move that first error by 0.1 eV (6%) either way. Those are all in Si, SiGe, SiC or SiO₂, and no other material's, passivant's or step's energy was checked."], "members": [{"member": "at a depth of -0.1 Å (O125, which was bonded to two Hf, one In and one Zn)", "note": "The two paths differ in whether Zn53–O99 changes, so some of the functionals' spread may come from that.", "r²SCAN": 0.41, "r²SCAN+rVV10": 0.39, "RPBE": 0.19}, {"member": "at a depth of 0.7 Å (O204, which was bonded to two Hf and one Zn)", "HSE06": 1.23, "HISS": 1.62, "r²SCAN": 0.97, "r²SCAN+rVV10": 0.94, "RPBE": 0.72}, {"member": "at a depth of 1.5 Å (O111, which was bonded to three Hf and one In)", "note": "In r²SCAN another route's start, with the reactants placed otherwise, lies 0.09 eV under this one's, so the barrier from there is that much higher.", "HSE06": 1.1, "HISS": 1.28, "r²SCAN": 1.03, "r²SCAN+rVV10": 1.02, "RPBE": 0.87}], "agreement": {"margin": 0.05, "all methods": {"on_each_member's_sign": {"agree": 3, "disagree": 0}, "on_each_pair's_order": {"agree": 2, "disagree": 1}}, "r²SCAN+rVV10 against r²SCAN": {"on_each_member's_sign": {"agree": 3, "disagree": 0}, "on_each_pair's_order": {"agree": 3, "disagree": 0}, "mean_difference": -0.02, "mean_absolute_difference_as_percent_of_the_mean_size": 2.5, "mean_absolute_difference_in_changes_between_members_as_percent_of_their_mean_size": 3.2}, "RPBE against r²SCAN": {"on_each_member's_sign": {"agree": 3, "disagree": 0}, "on_each_pair's_order": {"agree": 3, "disagree": 0}, "mean_difference": -0.21, "mean_absolute_difference_as_percent_of_the_mean_size": 26.1, "mean_absolute_difference_in_changes_between_members_as_percent_of_their_mean_size": 14.5}, "HSE06 against r²SCAN": {"on_each_member's_sign": {"agree": 2, "disagree": 0}, "on_each_pair's_order": {"agree": 0, "disagree": 1}, "mean_difference": 0.165, "mean_absolute_difference_as_percent_of_the_mean_size": 16.5, "mean_absolute_difference_in_changes_between_members_as_percent_of_their_mean_size": 316.7}, "HISS against r²SCAN": {"on_each_member's_sign": {"agree": 2, "disagree": 0}, "on_each_pair's_order": {"agree": 0, "disagree": 1}, "mean_difference": 0.45, "mean_absolute_difference_as_percent_of_the_mean_size": 45.0, "mean_absolute_difference_in_changes_between_members_as_percent_of_their_mean_size": 666.7}}}, {"quantity": "the top's height over the separated reactants, with the site neutral, any molecule in the gas and any carrier at the band edge of amorphous InGaZnO₄, in eV", "methods_and_checks": ["Plane-wave PAW DFT, with waves that fade out about a cutoff of 510 eV and end at 561, the one k-point (¼, ¼, ¼) and 0.01 eV of Gaussian smearing. A learned potential proposed each route, and r²SCAN and HSE06 each relaxed its ends and its elastic band, unless a member's note says otherwise. The other hybrids are single points on HSE06's path, and the other functionals on r²SCAN's. Each member has its own lowest route, so the partner atoms can differ, as well as what the series changes. A route has a start and an end. Each is this route's own local minimum, with the reactants or the products side by side, and their lowest form can lie well under it. A site alone was relaxed once from the clean stack's structure, with no search for lower forms. Against 10 measured activation energies of H₂'s reaction with dangling bonds and of the H's loss, with zero-point terms, HSE06 was 0.35 eV off on average (16% of their size). That missed our marks, but beat predicting no change between like cases. The others' mean misses were: HISS 0.36 eV (17%), r²SCAN 0.39 eV (18%). At the Si and Ge of a channel, its barriers counted from H₂ in the gas were on average 0.33 eV too low (21%), and its energies to free an H atom 0.48 eV too high (18%). Some of the measured barriers count from H₂ dissolved in the oxide, which could move that first error by 0.1 eV (6%) either way. Those are all in Si, SiGe, SiC or SiO₂, and no other material's, passivant's or step's energy was checked."], "members": [{"member": "at a depth of -0.1 Å (O125, which was bonded to two Hf, one In and one Zn)", "note": "The two paths differ in whether Zn53–O99 changes, so some of the functionals' spread may come from that.", "r²SCAN": 0.8}, {"member": "at a depth of 0.7 Å (O204, which was bonded to two Hf and one Zn)", "HSE06": 1.09, "HISS": 1.27, "r²SCAN": 0.81, "r²SCAN+rVV10": 0.68, "RPBE": 1.28}, {"member": "at a depth of 1.5 Å (O111, which was bonded to three Hf and one In)", "note": "In r²SCAN another route's start, with the reactants placed otherwise, lies 0.09 eV under this one's, so the barrier from there is that much higher."}]}]}